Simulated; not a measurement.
{"formula": "Ir2GeAs", "space_group": "Pmc2_1", "property": "optical response and colour of a metal", "method": {"name": "r²SCAN", "program": "dft", "known_error": "In our tests on 21 metals, its reflectance near 633 nm missed the measured one by 4 percentage points in the median, but by 19 to 28 in copper, TiN and AuAl₂, and in an earlier test by 38 in VN."}, "notes": ["The spectrum is that of independent particles, without local fields or spin–orbit coupling. The free electrons' damping isn't calculated, but taken as 0.1 eV. The transitions between bands are smeared by 0.1 eV, and their lifetimes, which would smooth peaks and dips, are left out.", "A reflectance is a flat surface's at normal incidence, and the colour is that of its mirror reflection in daylight. They and ε are means over polarisations. The film is free-standing and has that mean ε, and the sunlight is AM1.5G. The sphere is far smaller than the wavelength, and a value for a range is a mean over photon energy.", "The lowest plasmon is taken as the first energy at which ε₁ rises through zero with an ε₂ under 2, or under 5 if that zero is sharp. The strongest peak of energy loss can lie far higher. Over 8 eV ε₁ often grazes zero, so the plasmon can be many eV wide, and another zero could have counted. Its energy hasn't been tested against measurement."], "structure": {"cell": {"a": 3.683, "b": 6.147, "c": 5.565}, "sites": [["Ir", "2a", 0, 0.0432, 0], ["Ir", "2b", 0.5, 0.4492, 0.02], ["Ge", "2a", 0, 0.3412, 0.708], ["As", "2b", 0.5, 0.1692, 0.3294]], "relaxed_in": "r²SCAN", "starting_structure": "a calculated one from the Open Quantum Materials Database"}, "values": {"unscreened_plasma_energy_of_free_electrons_eV": 3.69, "least_unscreened_plasma_energy_over_polarisations_eV": 2.59, "polarisation_of_plasmon_and_onset": "along a", "lowest_plasmon_eV": 22.31, "interband_onset_eV": null, "reflectance_percent": {"450 nm": 48, "550 nm": 46, "633 nm": 47, "650 nm": 47}, "permittivity_at_633_nm": {"ε1": 12, "ε2": 15}, "interband_ε2": {"0.5 eV": 2.0, "0.75 eV": 5.5, "1 eV": 7.7, "1.25 eV": 12, "1.5 eV": 18, "2 eV": 15, "3 eV": 17, "5 eV": 12}, "colour_CIELAB": {"L*": 74, "a*": 1, "b*": -1, "C*": 2}, "sunlight_absorbed_by_an_opaque_piece_percent": 53, "daylight_through_a_10_nm_film_percent": 26, "width_of_hyperbolic_range_eV": 0.17, "absorption_of_a_small_sphere_in_water_um2_per_um3": {"400 to 700 nm": 8.9, "700 to 1350 nm": 3.0}, "mean_interband_ε2_from_800_to_2500_nm": 9.2}, "ground_state": {"method": "r²SCAN", "program": "dft", "energy_above_hull_meV_per_atom": 45, "magnetic_order": "none"}, "notes_on_the_results": {"notes": ["The free electrons' plasma energy is 3.69 eV (4.9 along a, 3.2 along b and 2.6 along c). The plasmon is given for light polarised along a, where the crystal conducts best. That polarisation's ε₁ first rises through zero at 0.89 eV, but with an ε₂ of 8.3 that is too damped to count as a plasmon. The lowest zero that is sharp, or has little loss, is the plasmon at 22.31 eV.", "Up to 8 eV, the mean ε₂ of the transitions between bands has local peaks of 20 at 1.6 eV and 18 at 2.7 eV. For light polarised along a, the ε₂ of the transitions between bands is already over 1 at 0.3 eV, the lowest energy that is looked at, so no onset is given. A clear window, in which it stays under 1 just above the plasmon, is looked for only where the plasmon lies under 5 eV.", "At 633 nm, depending on the polarisation, it reflects 50% along a, 47% along b and 42% along c, a contrast of 8 points.", "Between 0.5 and 5 eV, a small sphere of it in water absorbs with its most prominent peak at 0.85 eV, where its cross-section for each volume is 4.9 μm² per μm³ and ε is −3.1 + 8.3i for the polarisation that absorbs most. By 5 eV that cross-section has risen further, to 35. The sphere's plasmon needs ε₁ near −3.5 and a small ε₂.", "From 0.62 eV to 0.79 eV the crystal is hyperbolic: ε₁ is negative for one polarisation and positive for another, and in both larger in size than ε₂. The loss matters least at 0.71 eV, where ε is −19 + 9.9i along a, 12 + 11i along b and 9.4 + 5.0i along c. Its lower end is set by the positive ε₁, and just beyond it ε is 4.8 + 5.0i along c. Its upper end is set by the negative ε₁, and just beyond it ε is −7.9 + 8.6i along a."]}, "run_times": {"this_property": ["r²SCAN single point with independent-particle optics (8 atoms, 480 k-points, 240-point k-mesh for the optics, 123 bands, k·p interpolation between the k-points): 87 s on 4 vCPUs (AMD EPYC)."]}}